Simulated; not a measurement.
{"formula": "MgNi2Sn2", "space_group": "Pmmn", "property": "orbital make-up of the electronic states", "method": {"name": "r²SCAN, with Löwdin's projections of the states", "program": "our DFT code", "known_error": "In our tests on 61 crystals, our DFT code and VASP agreed within 0.05 eV on a centre and 1 point on a share nine times in ten, but another choice of orbitals often changes a share by 10 to 60% of itself, and typically moves a centre by 0.1 eV, or by 0.3 for an early metal's d and 0.7 for a metal's p."}, "notes": ["Our DFT code projects the states on free atoms' orbitals, made orthogonal by Löwdin's method, and our own script averages over energy, so counts and shares are approximate.", "A shell's centre is the mean energy of the middle 80% of its filled states, over all its element's atoms, and its marks are the means around their 10% and 90% points. Its count includes its share of the bonds, so a formally empty shell has one too.", "Energies are from the Fermi level, and states are counted down to −12 eV, or −17 for Sn 5s and Sn 5p. A shell may have gaps between its marks, so its centre is a mean and needn't be a level. Weight in a distant band can pull a mark far out, and the centre too.", "Densities of states are of both spins, and are converged to about 5%, except beside narrow peaks and in dips. Those at the Fermi level are averaged over about 0.1 eV, so beside a steep edge they take in its tail.", "The rest of the states lies in shells that aren't named, such as most elements' outer s, or in no orbital, as between the atoms. Most metals' empty p shells aren't projected on, so their neighbours' counts and shares take in part of that weight.", "These states are calculated without spin–orbit coupling, which would split Sn 5p."], "structure": {"origin_choice": 2, "cell": {"a": 4.276, "b": 4.4, "c": 9.139}, "sites": [["Mg", "2a", 0.25, 0.25, 0.1705], ["Ni", "2b", 0.25, 0.75, 0.0093], ["Ni", "2b", 0.25, 0.75, 0.3348], ["Sn", "2a", 0.25, 0.25, 0.4929], ["Sn", "2a", 0.25, 0.25, 0.836]], "relaxed_in": "r²SCAN", "starting_structure": "a calculated one from the Alexandria database"}, "values": {"filled_shells": {"Ni 3d": {"electrons_per_atom": 9.0, "centre_eV": -1.94, "lower_mark_eV": -3.2, "upper_mark_eV": -1.0}, "Sn 5s": {"electrons_per_atom": 1.5, "centre_eV": -7.98, "lower_mark_eV": -10.3, "upper_mark_eV": -3.5}, "Sn 5p": {"electrons_per_atom": 3.1, "centre_eV": -3.59, "lower_mark_eV": -7.1, "upper_mark_eV": -0.9}}, "states_at_the_fermi_level_per_eV_per_atom": 0.38, "mean_states_per_eV_per_atom_in_ranges_from_the_fermi_level": {"−1.5 to 0 eV": 0.8, "−0.3 to 0 eV": 0.43, "0 to 0.3 eV": 0.33, "0 to 1.5 eV": 0.29}, "shares_at_the_fermi_level_percent": {"Ni 3d": 47, "Sn 5p": 34, "Sn 5s": 7, "the rest": 12}, "states_at_the_fermi_level_per_eV_per_atom_of_its_element": {"Ni 3d": 0.45, "Sn 5s": 0.063, "Sn 5p": 0.32}}, "ground_state": {"method": "r²SCAN", "program": "our DFT code", "energy_above_hull_meV_per_atom": 6, "magnetic_order": "none"}, "notes_on_the_results": {"notes": ["Within 1.5 eV of the Fermi level the density of states, per eV and atom and averaged over about 0.1 eV, is highest (2.41) at the lower end of that range. Within 1.5 eV of the Fermi level it is lowest (0.22) at +0.60 eV."]}, "run_times": {"this_property": ["Our DFT code, r²SCAN single point with density of states (10 atoms, 256 k-points, 1,800-point k-mesh for the density of states): 29 s on 16 vCPUs (AMD EPYC)."]}}